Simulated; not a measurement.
{"material": "amorphous Si₈₆B₁₄ oxide", "nominal_atomic_percent": {"B": 4.78, "O": 65.87, "Si": 29.35}, "how_its_cells_were_made": "The learned potential PET-MAD-S 1.6 cooled 6 melts of about 99 atoms (starting temperature 4400 to 4500 K) at 120 K/ps, with its pressure corrected to DFT's, to 45% of their starting temperature, and then to 300 K in a few ps. VASP, in r²SCAN+rVV10 without spin, then relaxed each glass's atoms and volume at 0 K. Springs kept the hot anions from pairing. So fast a quench leaves more disorder than a real glass has, and the composition may really crystallise or unmix.", "cell": "Number 5 of 6. One cell's values scatter about the glass's.", "atoms_in_the_cell": {"B": 6, "O": 67, "Si": 29}, "structure": {"method": "A learned potential's quench, last relaxed in r²SCAN+rVV10 by our DFT code.", "cubic_cell_side_angstrom": 11.325, "positions_angstrom": {"B": [[11.18, 1.23, 8.96], [3.68, 3.96, 9.42], [2.95, 8.89, 7.2], [10.29, 6.73, 11.06], [1.36, 0.83, 4.3], [3.22, 5.83, 11.04]], "O": [[4.56, 1.14, 2.8], [2.56, 5.37, 5.88], [10.45, 3.64, 0.61], [5.56, 10.75, 6.57], [0.74, 0.0, 3.41], [3.85, 8.2, 6.43], [7.85, 4.0, 0.77], [5.25, 6.72, 4.71], [2.19, 4.92, 3.37], [6.18, 1.78, 4.77], [1.84, 3.0, 6.69], [0.42, 6.41, 4.46], [0.71, 10.07, 1.06], [5.86, 6.82, 9.37], [9.51, 6.12, 0.67], [6.66, 11.0, 3.36], [6.92, 1.92, 2.05], [10.62, 9.63, 7.75], [2.27, 1.78, 3.88], [6.89, 8.39, 2.83], [1.07, 0.7, 5.63], [9.45, 9.98, 1.02], [9.27, 7.08, 4.12], [1.62, 8.55, 7.17], [4.78, 9.23, 4.17], [1.01, 1.09, 8.26], [5.38, 9.68, 1.33], [3.27, 4.57, 8.27], [3.43, 9.9, 7.99], [7.25, 9.3, 5.23], [6.54, 8.6, 7.65], [5.87, 4.21, 4.43], [11.01, 8.71, 5.34], [8.16, 10.64, 7.33], [4.41, 3.33, 6.27], [3.76, 4.66, 10.58], [8.78, 1.67, 0.1], [4.65, 5.38, 2.48], [5.02, 9.21, 10.2], [3.28, 3.21, 1.79], [8.46, 7.23, 8.75], [2.78, 7.4, 4.18], [2.6, 5.74, 0.92], [7.02, 10.89, 11.09], [2.31, 0.79, 1.45], [8.53, 4.89, 5.25], [9.02, 9.92, 9.75], [10.95, 8.37, 2.68], [10.0, 0.72, 8.51], [3.98, 2.62, 9.48], [9.47, 4.7, 2.81], [10.84, 7.95, 0.02], [5.26, 0.56, 8.78], [6.3, 2.32, 10.73], [7.58, 8.47, 0.24], [10.52, 6.12, 9.85], [3.42, 7.03, 10.4], [10.77, 7.03, 7.38], [11.03, 1.19, 1.34], [7.03, 3.41, 6.71], [11.21, 1.88, 10.16], [5.46, 7.2, 0.63], [3.34, 0.88, 6.95], [7.2, 5.87, 3.1], [9.18, 4.9, 7.79], [6.9, 5.99, 7.08], [4.55, 0.45, 11.15]], "Si": [[9.43, 10.55, 8.32], [1.81, 1.4, 6.89], [6.37, 8.36, 1.32], [5.44, 10.43, 11.23], [10.78, 9.05, 1.22], [5.04, 1.56, 10.05], [0.87, 0.17, 1.79], [9.77, 6.3, 8.43], [5.86, 3.13, 5.59], [6.9, 9.85, 6.71], [10.36, 2.08, 0.19], [3.05, 4.07, 6.74], [7.42, 2.43, 0.59], [0.03, 8.48, 6.92], [6.1, 1.17, 3.25], [7.93, 4.77, 6.73], [6.37, 9.51, 3.89], [3.18, 4.79, 2.11], [8.63, 5.64, 3.83], [5.72, 5.59, 3.66], [9.3, 4.61, 1.2], [6.93, 7.15, 8.21], [1.97, 6.02, 4.51], [10.77, 7.68, 4.13], [8.31, 9.88, 11.18], [3.12, 1.76, 2.47], [4.39, 11.17, 7.6], [4.94, 7.6, 10.44], [4.15, 7.9, 4.87]]}}, "density": {"method": "The volume that VASP's r²SCAN+rVV10 gave after the learned potential's quench.", "known_error": "It was 4% from the measured density (root mean square) in 45 oxide glasses and dense films.", "g_per_cm3": 2.23}, "thermal_conductivity": {"method": "Calculated by the harmonic theory of Allen and Feldman, in r²SCAN+rVV10 without spin, by our plane-wave PAW DFT code. That relaxed the cell's atoms again at its volume, to 0.003 eV/Å, and found its force constants by perturbation theory, at 500 eV and Γ. They were interpolated to 4×4×4 wavevectors, with the long-ranged forces of the Born charges. A mode's diffusivity sums its couplings to the others by the heat flux, and we gave that sum's delta function a Gaussian's standard deviation of 1.6 meV, which is four spacings of the lower half of the modes. The modes have Bose–Einstein statistics, and the structure is frozen at every temperature. Anharmonicity, the long free paths of sound waves, any electrons' heat and a film's interfaces are left out.", "known_error": "It usually reads low, and it failed its check on films. For about 55 bulk oxide glasses at room temperature, it gave a median 0.8 of the measured value, and 0.65 to 1.1 for eight in ten. About a quarter of those were measured as diffusivities, which we multiplied by our own heat capacities. For 19 oxide and nitride films the median was 0.8 too, but that range was 0.5 to 1.6, and it predicted the changes between one laboratory's films no better than assuming none. In–Zn and In–Ga–Zn oxides read 0.45 to 0.75, and no oxide of Hf or Zr could be checked. Other temperatures are nearly unchecked, and the cold values can be much lower still, as Si₃N₄'s was at 100 K.", "at_300_k_w_per_m_k": 0.875, "along_x_y_and_z_at_300_k_w_per_m_k": [0.793, 0.841, 0.99], "by_temperature_w_per_m_k": {"100 K": 0.432, "150 K": 0.598, "200 K": 0.718, "250 K": 0.807, "300 K": 0.875, "400 K": 0.97, "500 K": 1.03, "600 K": 1.07}}, "dielectric_response": {"method": "Perturbation theory in r²SCAN+rVV10 by our DFT code, on a shifted 2×2×2 mesh, with the ions' part from the harmonic modes at Γ. One soft mode can dominate that part in a cell.", "known_error": "These weren't themselves checked against measurements. In 356 oxide cells both constants were a median 2% above those of a method in VASP, whose static constant erred by about 25% against measured oxides. That one was 1.6 to 1.8 times too high for five of nine films with much La or Zr, and only 0.4 to 0.6 of the four highest measured constants, those of Nb₂O₅, SrTa₂O₆, LaLuO₃ and a bismuth borate.", "electronic_dielectric_constant": 2.17, "static_dielectric_constant": 3.79, "mean_born_charges_e": {"B": 2.3, "O": -1.59, "Si": 3.21}}, "run_times": ["r²SCAN+rVV10 relaxation, perturbation theory with a field and Allen–Feldman sums in our DFT code (102 atoms): 389 s on 16 vCPUs (AMD EPYC)."]}